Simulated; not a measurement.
{"formula": "Mn2UNpO8", "space_group": "Cmmm", "property": "magnetic ground state among collinear orders", "method": {"name": "r²SCAN+U (U = 1.7 eV on Mn and 1 eV on uranium)", "program": "dft", "known_error": "On oxides and halides with a U in our tests, it told rightly whether a magnet has a net moment or is an antiferromagnet in 158 of 184, missed measured ordered moments by 0.3 μB on average, and gave an order to 10 of 11 that really have none."}, "notes": ["The moments are spins alone, and a site's is that within a sphere whose radius is about 0.4 of its atom's shortest bond.", "A label such as O2 counts that element's sites, in the structure's order.", "The values with spin–orbit coupling rest on a further run, with no atom moved and the spins started along c. All the others leave it out. A small change in an actinide's spin doesn't show that the coupling matters little.", "A partly filled 5f shell has several states in r²SCAN, and a calculation can end in one that is up to 0.1 eV per atom above the lowest, with another gap and another ranking of the magnetic orders.", "The moments on neptunium are the spins alone, without the orbital moment, which opposes the spin and is usually as large or larger. The real moments on neptunium, and their order, may be quite different, or they may vanish.", "r²SCAN puts the filled 5f levels of neptunium too high and the empty ones too low, so the real gap may be much wider than r²SCAN's, as it was by 1.5 to 2 eV in our tests of three dioxides."], "caution": "Some of these results are doubtful; see the notes after them.", "structure": {"cell": {"a": 6.636, "b": 6.717, "c": 6.98}, "sites": [["Mn", "4k", 0, 0, 0.2524], ["U", "2b", 0.5, 0, 0], ["Np", "2c", 0.5, 0, 0.5], ["O", "4g", 0.2061, 0, 0], ["O", "4h", 0.2074, 0, 0.5], ["O", "8n", 0, 0.308, 0.2511]], "relaxed_in": "r²SCAN+U (U = 1.7 eV on Mn and 1 eV on uranium)", "starting_structure": "a calculated one from the Alexandria database"}, "values": {"magnetic_order": "ferromagnetic", "kind_of_order_is_decided_in_this_method": true, "net_moment_μB_per_formula_unit": 11.0, "magnetisation_T": 0.82, "site_moments_μB": {"Mn": 4.08, "U": 0.19, "Np": 1.21, "O2": -0.05, "O3": -0.04}, "with_spin_orbit": {"sizes_of_spin_moments_μB": {"Mn": 4.08, "U": 0.18, "Np": 1.11}, "net_spin_moment_μB_per_formula_unit": 10.91}, "without_it_on_the_same_k_points": {"sizes_of_spin_moments_μB": {"Mn": 4.08, "U": 0.19, "Np": 1.21}, "net_spin_moment_μB_per_formula_unit": 11.0}, "list_of_orders": [{"order": "parallel spins", "energy_meV_per_magnetic_atom": 0}, {"order": "spins opposed in none of the Mn–Mn pairs at 3.46 Å, all at 3.52 Å, none of the Mn–Np pairs at 3.74 Å and none at 3.78 Å", "energy_meV_per_magnetic_atom": 8.1}, {"order": "spins opposed in none of the Mn–Mn pairs at 3.46 Å, none at 3.52 Å, none of the Mn–Np pairs at 3.74 Å and half at 3.78 Å", "energy_meV_per_magnetic_atom": 13.5}, {"order": "spins opposed in all of the Mn–Mn pairs at 3.46 Å, none at 3.52 Å, half of the Mn–Np pairs at 3.74 Å and half at 3.78 Å (1.0 μB on Np)", "energy_meV_per_magnetic_atom": 27}, {"order": "Mn opposed to Np (spins opposed in none of the Mn–Mn pairs at 3.46 Å, none at 3.52 Å, all of the Mn–Np pairs at 3.74 Å and all at 3.78 Å) (0.7 μB on Np)", "energy_meV_per_magnetic_atom": 40}]}, "ground_state": {"method": "r²SCAN+U", "program": "dft", "energy_above_hull_meV_per_atom": 15}, "notes_on_the_results": {"notes": ["By their coarse meshes of k-points, the list's energies can be several meV off.", "This is the lowest state found from 20 collinear starts. The list's distances and energies, per Mn or Np atom, are from rougher runs with fewer k-points, on the structure relaxed from parallel spins. With the two compared states relaxed and with the full k-points, the best other state lies 7.8 meV per Mn or Np atom higher. The best other state turns over less often than the simplest orders do, as with two layers up and two down, or unevenly, as with one spin in four. Against parallel spins, the lowest of the simplest lies at +23 meV per Mn or Np atom with the full k-points. The gap depends on the magnetic order: on the k-points of the final runs in r²SCAN+U, an order with opposed spins at +7.8 meV per Mn or Np atom has a gap about 0.3 eV wider than the given order's. The list leaves out further states, from +14.9 up.", "The electrons with a U may settle in several states, and this is the lowest that a search found in this cell."]}}